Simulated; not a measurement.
{"fragment": "Al(CH3)Br2", "formula": "AlCH3Br2", "face": "Mo(110)", "about": "Part of a network of reactions for the thermal atomic layer deposition of Mo on itself. The slab was cut from the crystal at rev-vdW-DF2's lattice (a = 3.149 Å), and is 6.7 Å thick, with its lowest 50% of atoms held. In rev-vdW-DF2's tests of this slab with Cl, CO and an adatom, a finer k-mesh than the energies' moved an energy of adsorption by up to 0.03 eV (1.5%), a wider cell (where the site was the same) by 0.02 eV (0.8%), and more held layers by 0.02 eV (0.9%), where the percentages are of those energies' mean size. ", "method": "Plane-wave PAW DFT. rev-vdW-DF2 made the structures and vibrations, from starts that learned potentials proposed, and r²SCAN+rVV10, optB88-vdW and RPBE are single points on those structures. optB88-vdW is close kin to rev-vdW-DF2, so their agreement shows little, and RPBE has no dispersion, so it binds large fragments too weakly. A star marks what is adsorbed. Each fragment is alone in its cell on a clean face, where a film that grows is crowded and rough. Energies are electronic, with no zero-point energy unless they say so. The slab is Mo64, with its lowest 32 atoms held, in a cell of 1.12 nm² by 25 Å, with a dipole correction. Its k-mesh is 2×2 shifted for structures and 3×3 for energies, which are extrapolated from a Gaussian smearing of 0.2 eV. Each energy had a search for lower electronic states. rev-vdW-DF2's also tested for a magnet, and the other methods have spin only where it found one. Free molecules and solids were relaxed in rev-vdW-DF2 too, in cells and meshes of their own, and each method has one cutoff for them and the slab. Atoms count as bonded within 1.22 times the sum of their covalent radii plus 0.1 Å, and hollows of different stacking aren't told apart. Wavenumbers are with the slab held still, so by the reduced mass the stretch of a bond to one of its atoms is too low, by up to about half where that atom is much the lighter.", "search": "The learned potential PET-MAD relaxed 112 starts, which were made by docking it at random sites. It then tried 64 changes to the lowest. Another learned potential relaxed 144 more starts. DFT relaxed 6 of the proposed structures.", "known_errors": ["Against 9 binding energies of H, O and small molecules on Ru, Rh and Ir, derived from measurements, the mean absolute error was 0.33 eV (29% of the mean size) in rev-vdW-DF2, 0.49 (43%) in r²SCAN+rVV10, 0.33 (29%) in optB88-vdW and 0.29 (25%) in RPBE. In rev-vdW-DF2, all of them were too strong. RPBE's error is mostly that of NH₃ and two alkanes, which it binds too weakly or not at all. In rev-vdW-DF2, 7 differences between them of over 0.2 eV (0.61 on average) were 25% off, and 100% had the right sign. So rev-vdW-DF2 missed our pass mark (0.2 eV and 25%, with differences under 50% off and 85% right in sign). Trends between faces are barely tested. No measured case had a halogen, a precursor or a large ligand, or was on Mo or a compound.", "In all 26 whole reactions that were checked against tabulated enthalpies (of metal halides, carbonyls and RuO₄), all four methods put the way from the gaseous precursor to the film too far uphill, by a mean 1.6 to 1.9 eV a molecule (47% to 57% of the mean size). Their spread doesn't show this error, and how it's shared among the steps is unknown.", "A random 75 early fragments were searched again, about three times as hard and from another seed. In rev-vdW-DF2 that found a state over 0.1 eV lower (3% of a mean formation energy) in 6 of them, by at most 0.8 eV. The larger ones among them had had about 50 to 65 starts on PET-MAD, where later ones have 112."], "first_starts_that_became_something_else_on_PET-MAD": {"Al(CH3)* + 2 Br*": 67, "Al(CH3)Br* + Br*": 36, "AlBr* + CH3* + Br*": 3, "Al* + CH3* + 2 Br*": 2}, "outcome": "No minimum was found in which it stays whole. In rev-vdW-DF2 the lowest of its starts relaxed to Al(CH3)* + 2 Br*.", "doubts": ["Some of these results are doubtful; see the notes after them."], "notes_on_the_results": {"doubts": ["It has a pose in rev-vdW-DF2 that counts as broken, though its Al–Br distance is only 3.20 Å, so whether it stays whole depends on where a bond is taken to end."]}, "run_times": ["a search for a fragment's poses with the learned potential PET-MAD (71 atoms): 534 s on 16 vCPUs (AMD EPYC).", "relaxations with a learned potential, and not DFT (71 atoms): 29 s on one shared H100.", "rev-vdW-DF2 relaxation of a slab, 7 runs (64 to 71 atoms): 29 to 795 s each on 16 vCPUs (AMD EPYC, Intel Xeon).", "rev-vdW-DF2 single point on a slab, with a search for lower electronic states, 2 runs (64 atoms): 20 to 281 s each on 16 vCPUs (AMD EPYC).", "r²SCAN+rVV10 single point on a slab, with a search for lower electronic states (64 atoms): 166 s on 16 vCPUs (AMD EPYC).", "optB88-vdW single point on a slab, with a search for lower electronic states (64 atoms): 41 s on 16 vCPUs (AMD EPYC).", "RPBE single point on a slab, with a search for lower electronic states (64 atoms): 45 s on 16 vCPUs (AMD EPYC)."]}